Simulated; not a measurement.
{"series": "Core levels of the products of the adsorption of HCl on hydroxylated crystalline oxides", "what_changes": "the oxide", "about": "These values are gathered from the members' own records, and the series may have further members that aren't given here. A pair of members is compared in the methods that have both. The methods disagree on it if two put it in opposite orders, each by more than any stated margin, and it's otherwise too close to tell if one is within that margin. Signs are counted likewise. A percentage is null where the mean size is within the margin. Agreement between methods doesn't show that they're right.", "quantities": [{"quantity": "Cl 2p3/2 binding energy from the clean face's vacuum level, in eV", "methods_and_checks": ["Plane-wave PAW DFT in VASP 6.6.1, as the difference of total energies with and without a core hole, corrected on a surface for the hole's periodic images. Each functional takes the same structure, which r²SCAN+rVV10 in our DFT code relaxed, mostly from a learned potential's proposal. Each element's binding energies are tied to one measured line, so the functionals' agreement on their size shows little, and it's their changes between members that test them. The runs have a frozen core, and on our test molecules r²SCAN's 2p shifts of Al, Si, P and S were on average 6 to 7% larger than all-electron PySCF's, by up to 0.6 eV, and some metals' were off by as large a share or more. A small shift whose initial- and final-state parts nearly cancel can be off by a larger one. A member with unlike atoms of an element gives the sort that its note names. Unless the quantity names an element, that atom can be of another element from one member to the next, as the one that binds comes first. Outside metals each face has its own zero, its vacuum level, so a change of binding energy between faces includes that of their potentials, and spectra wouldn't show it as it stands. Members can differ in their site and coverage, and their own records have the known errors."], "members": [{"member": "hydroxylated MgO(111), with 13.1 bridging OH per nm²", "note": "2p3/2 of Cl (which has no bond to the surface); its sort is unchecked against measurements", "r²SCAN": 200.45, "HSE06": 200.35, "PBEsol": 200.57}, {"member": "hydroxylated α-Al₂O₃(0001), with 15.3 bridging OH per nm²", "note": "2p3/2 of Cl (which has no bond to the surface); its sort is unchecked against measurements", "r²SCAN": 201.84, "HSE06": 201.77, "PBEsol": 201.95}, {"member": "hydroxylated wurtzite ZnO(0001), with 5.6 bridging OH per nm²", "note": "2p3/2 of Cl, bonded to 2 Zn of the surface; its own record has a doubt; its sort is unchecked against measurements", "r²SCAN": 201.89, "HSE06": 201.87, "PBEsol": 201.92}, {"member": "hydroxylated β-Ga₂O₃(010), with 5.8 terminal OH and 5.8 bridging OH per nm²", "note": "2p3/2 of Cl, bonded to Ga of the surface; its sort is unchecked against measurements", "r²SCAN": 203.36, "HSE06": 203.35, "PBEsol": 203.38}, {"member": "hydroxylated monoclinic ZrO₂(-111), with 4.5 bridging OH per nm²", "note": "2p3/2 of Cl, bonded to Zr of the surface; its sort is unchecked against measurements", "r²SCAN": 202.89, "HSE06": 202.88, "PBEsol": 202.96}, {"member": "hydroxylated bixbyite In₂O₃(111), with 3.4 bridging OH per nm²", "note": "2p3/2 of Cl, bonded to In of the surface; its sort is unchecked against measurements", "r²SCAN": 202.86, "HSE06": 202.83, "PBEsol": 202.87}, {"member": "hydroxylated hexagonal La₂O₃(0001), with 10.0 OH per nm²", "note": "2p3/2 of Cl, bonded to 2 La of the surface; its own record has a doubt; its sort is unchecked against measurements. Its energy was slow to settle, as La₂O₃'s is without a hole too.", "r²SCAN": 201.71, "HSE06": 201.68, "PBEsol": 201.79}, {"member": "hydroxylated monoclinic HfO₂(-111), with 2.3 terminal OH and 2.3 bridging OH per nm²", "note": "2p3/2 of Cl, bonded to Hf of the surface; its sort is unchecked against measurements", "r²SCAN": 202.86, "HSE06": 202.85, "PBEsol": 202.94}], "agreement": {"margin": 0.1, "all methods": {"on_each_member's_sign": {"agree": 8, "disagree": 0}, "on_each_pair's_order": {"agree": 23, "disagree": 0, "too_close_to_tell": 5}}, "HSE06 against r²SCAN": {"on_each_member's_sign": {"agree": 8, "disagree": 0}, "on_each_pair's_order": {"agree": 23, "disagree": 0, "too_close_to_tell": 5}, "mean_difference": -0.035, "mean_absolute_difference_as_percent_of_the_mean_size": 0.0, "mean_absolute_difference_in_changes_between_members_as_percent_of_their_mean_size": 3.3}, "PBEsol against r²SCAN": {"on_each_member's_sign": {"agree": 8, "disagree": 0}, "on_each_pair's_order": {"agree": 24, "disagree": 0, "too_close_to_tell": 4}, "mean_difference": 0.065, "mean_absolute_difference_as_percent_of_the_mean_size": 0.0, "mean_absolute_difference_in_changes_between_members_as_percent_of_their_mean_size": 4.6}}}, {"quantity": "shift from free HCl's Cl bonded to H, in eV", "methods_and_checks": ["Plane-wave PAW DFT in VASP 6.6.1, as the difference of total energies with and without a core hole, corrected on a surface for the hole's periodic images. Each functional takes the same structure, which r²SCAN+rVV10 in our DFT code relaxed, mostly from a learned potential's proposal. Each element's binding energies are tied to one measured line, so the functionals' agreement on their size shows little, and it's their changes between members that test them. The runs have a frozen core, and on our test molecules r²SCAN's 2p shifts of Al, Si, P and S were on average 6 to 7% larger than all-electron PySCF's, by up to 0.6 eV, and some metals' were off by as large a share or more. A small shift whose initial- and final-state parts nearly cancel can be off by a larger one. A member with unlike atoms of an element gives the sort that its note names. Unless the quantity names an element, that atom can be of another element from one member to the next, as the one that binds comes first. Outside metals each face has its own zero, its vacuum level, so a change of binding energy between faces includes that of their potentials, and spectra wouldn't show it as it stands. Members can differ in their site and coverage, and their own records have the known errors."], "members": [{"member": "hydroxylated MgO(111), with 13.1 bridging OH per nm²", "note": "2p3/2 of Cl (which has no bond to the surface); counted from free HCl's Cl bonded to H; its sort is unchecked against measurements", "r²SCAN": -6.94, "HSE06": -7.04, "PBEsol": -6.82}, {"member": "hydroxylated α-Al₂O₃(0001), with 15.3 bridging OH per nm²", "note": "2p3/2 of Cl (which has no bond to the surface); counted from free HCl's Cl bonded to H; its sort is unchecked against measurements", "r²SCAN": -5.55, "HSE06": -5.62, "PBEsol": -5.44}, {"member": "hydroxylated wurtzite ZnO(0001), with 5.6 bridging OH per nm²", "note": "2p3/2 of Cl, bonded to 2 Zn of the surface; counted from free HCl's Cl bonded to H; its own record has a doubt; its sort is unchecked against measurements", "r²SCAN": -5.5, "HSE06": -5.52, "PBEsol": -5.47}, {"member": "hydroxylated β-Ga₂O₃(010), with 5.8 terminal OH and 5.8 bridging OH per nm²", "note": "2p3/2 of Cl, bonded to Ga of the surface; counted from free HCl's Cl bonded to H; its sort is unchecked against measurements", "r²SCAN": -4.03, "HSE06": -4.04, "PBEsol": -4.01}, {"member": "hydroxylated monoclinic ZrO₂(-111), with 4.5 bridging OH per nm²", "note": "2p3/2 of Cl, bonded to Zr of the surface; counted from free HCl's Cl bonded to H; its sort is unchecked against measurements", "r²SCAN": -4.5, "HSE06": -4.51, "PBEsol": -4.43}, {"member": "hydroxylated bixbyite In₂O₃(111), with 3.4 bridging OH per nm²", "note": "2p3/2 of Cl, bonded to In of the surface; counted from free HCl's Cl bonded to H; its sort is unchecked against measurements", "r²SCAN": -4.53, "HSE06": -4.56, "PBEsol": -4.52}, {"member": "hydroxylated hexagonal La₂O₃(0001), with 10.0 OH per nm²", "note": "2p3/2 of Cl, bonded to 2 La of the surface; counted from free HCl's Cl bonded to H; its own record has a doubt; its sort is unchecked against measurements. Its energy was slow to settle, as La₂O₃'s is without a hole too.", "r²SCAN": -5.68, "HSE06": -5.71, "PBEsol": -5.6}, {"member": "hydroxylated monoclinic HfO₂(-111), with 2.3 terminal OH and 2.3 bridging OH per nm²", "note": "2p3/2 of Cl, bonded to Hf of the surface; counted from free HCl's Cl bonded to H; its sort is unchecked against measurements", "r²SCAN": -4.53, "HSE06": -4.54, "PBEsol": -4.45}], "agreement": {"margin": 0.1, "all methods": {"on_each_member's_sign": {"agree": 8, "disagree": 0}, "on_each_pair's_order": {"agree": 23, "disagree": 0, "too_close_to_tell": 5}}, "HSE06 against r²SCAN": {"on_each_member's_sign": {"agree": 8, "disagree": 0}, "on_each_pair's_order": {"agree": 23, "disagree": 0, "too_close_to_tell": 5}, "mean_difference": -0.035, "mean_absolute_difference_as_percent_of_the_mean_size": 0.7, "mean_absolute_difference_in_changes_between_members_as_percent_of_their_mean_size": 3.3}, "PBEsol against r²SCAN": {"on_each_member's_sign": {"agree": 8, "disagree": 0}, "on_each_pair's_order": {"agree": 24, "disagree": 0, "too_close_to_tell": 4}, "mean_difference": 0.065, "mean_absolute_difference_as_percent_of_the_mean_size": 1.3, "mean_absolute_difference_in_changes_between_members_as_percent_of_their_mean_size": 4.6}}}, {"quantity": "shift from the substrate's own line, of a surface atom that the species has changed, in eV", "methods_and_checks": ["Plane-wave PAW DFT in VASP 6.6.1, as the difference of total energies with and without a core hole, corrected on a surface for the hole's periodic images. Each functional takes the same structure, which r²SCAN+rVV10 in our DFT code relaxed, mostly from a learned potential's proposal. Each element's binding energies are tied to one measured line, so the functionals' agreement on their size shows little, and it's their changes between members that test them. The runs have a frozen core, and on our test molecules r²SCAN's 2p shifts of Al, Si, P and S were on average 6 to 7% larger than all-electron PySCF's, by up to 0.6 eV, and some metals' were off by as large a share or more. A small shift whose initial- and final-state parts nearly cancel can be off by a larger one. A member with unlike atoms of an element gives the sort that its note names. Unless the quantity names an element, that atom can be of another element from one member to the next, as the one that binds comes first. Outside metals each face has its own zero, its vacuum level, so a change of binding energy between faces includes that of their potentials, and spectra wouldn't show it as it stands. Members can differ in their site and coverage, and their own records have the known errors."], "members": [{"member": "hydroxylated MgO(111), with 13.1 bridging OH per nm²", "note": "1s of surface O bonded to 2 H and 3 Mg; its sort is unchecked against measurements", "r²SCAN": 3.84, "HSE06": 3.88, "PBEsol": 3.58}, {"member": "hydroxylated α-Al₂O₃(0001), with 15.3 bridging OH per nm²", "note": "1s of surface O bonded to 2 H and 2 Al; its sort is unchecked against measurements", "r²SCAN": 3.12, "HSE06": 3.13, "PBEsol": 2.92}, {"member": "hydroxylated wurtzite ZnO(0001), with 5.6 bridging OH per nm²", "note": "2p3/2 of surface Zn bonded to 3 O, and to Cl of the species; its own record has a doubt; its sort is unchecked against measurements. Its polar slab has a field that, by a PBEsol test of one ending, lowers the top's lines against the substrate's own by roughly 0.2 eV, which can be most of a shift.", "r²SCAN": 0.51, "HSE06": 0.58, "PBEsol": 0.45}, {"member": "hydroxylated β-Ga₂O₃(010), with 5.8 terminal OH and 5.8 bridging OH per nm²", "note": "2p3/2 of surface Ga bonded to 5 O, and to Cl of the species; its sort is unchecked against measurements", "r²SCAN": 0.0, "HSE06": -0.01, "PBEsol": 0.01}, {"member": "hydroxylated monoclinic ZrO₂(-111), with 4.5 bridging OH per nm²", "note": "3d5/2 of surface Zr bonded to 6 O, and to Cl of the species; its sort is unchecked against measurements", "r²SCAN": 0.12, "HSE06": 0.13, "PBEsol": 0.12}, {"member": "hydroxylated bixbyite In₂O₃(111), with 3.4 bridging OH per nm²", "note": "3d5/2 of surface In bonded to 5 O, and to Cl of the species; its sort is unchecked against measurements", "r²SCAN": 0.56, "HSE06": 0.57, "PBEsol": 0.52}, {"member": "hydroxylated hexagonal La₂O₃(0001), with 10.0 OH per nm²", "note": "1s of surface O bonded to 2 H and 2 La; its own record has a doubt; its sort is unchecked against measurements. Its energy was slow to settle, as La₂O₃'s is without a hole too.", "r²SCAN": 4.08, "HSE06": 4.16, "PBEsol": 3.72}, {"member": "hydroxylated monoclinic HfO₂(-111), with 2.3 terminal OH and 2.3 bridging OH per nm²", "note": "4f7/2 of surface Hf bonded to 6 O, and to Cl of the species; its sort is unchecked against measurements", "r²SCAN": 0.08, "HSE06": 0.09, "PBEsol": 0.08}], "agreement": {"margin": 0.1, "all methods": {"on_each_member's_sign": {"agree": 6, "disagree": 0, "too_close_to_tell": 2}, "on_each_pair's_order": {"agree": 25, "disagree": 0, "too_close_to_tell": 3}}, "HSE06 against r²SCAN": {"on_each_member's_sign": {"agree": 6, "disagree": 0, "too_close_to_tell": 2}, "on_each_pair's_order": {"agree": 25, "disagree": 0, "too_close_to_tell": 3}, "mean_difference": 0.0275, "mean_absolute_difference_as_percent_of_the_mean_size": 1.9, "mean_absolute_difference_in_changes_between_members_as_percent_of_their_mean_size": 1.8}, "PBEsol against r²SCAN": {"on_each_member's_sign": {"agree": 6, "disagree": 0, "too_close_to_tell": 2}, "on_each_pair's_order": {"agree": 25, "disagree": 0, "too_close_to_tell": 3}, "mean_difference": -0.114, "mean_absolute_difference_as_percent_of_the_mean_size": 7.6, "mean_absolute_difference_in_changes_between_members_as_percent_of_their_mean_size": 8.0}}}]}